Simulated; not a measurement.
{"formula": "BaCoO3", "space_group": "P6_3/mmc", "property": "lattice thermal conductivity", "of": {"temperature_K": 300}, "method": {"name": "harmonic phonons by finite displacements in r²SCAN+U", "program": "Our DFT code for the forces and phonopy 4.13 for the interpolation, with our own scripts for the force constants and sums", "known_error": "In our tests of r²SCAN, 11 of 136 crystals with a measured structure had an imaginary mode, and in 7 crystals whose lowest mode was at 20i to 73i cm⁻¹, VASP's lay within 9 cm⁻¹ of it."}, "notes": ["Its magnetic state has less symmetry than its space group, as has any distortion that comes with it, which can split modes, and where it makes two kinds of one named point, the softer is listed.", "The remaining notes are on the crystal's structure and ground state.", "In our tests on oxides, the gap in r²SCAN with a U missed measured ones by 0.5 eV on average, and was about as often too wide as too narrow.", "r²SCAN+U can choose the wrong magnetic order, or give one to a crystal that really has none."], "caution": "Some of these results are doubtful; see the notes after them.", "structure": {"cell": {"a": 5.668, "c": 4.76}, "sites": [["Ba", "2c", "1/3", "2/3", 0.25], ["Co", "2a", 0, 0, 0], ["O", "6h", 0.8523, 0.7046, 0.25]], "relaxed_in": "r²SCAN+U (U = 2.3 eV on Co)", "starting_structure": "a calculated one from the Materials Project"}, "values": {"conductivity_W_per_m_K": null}, "ground_state": {"method": "r²SCAN+U", "program": "our DFT code", "energy_above_hull_meV_per_atom": 0, "magnetic_order": "ferromagnetic", "kind_of_order_is_decided_in_this_method": false}, "notes_on_the_results": {"notes": ["No conductivity was calculated, since the Boltzmann equation needs every phonon to be real.", "There are imaginary modes at 3 of the 6 wavevectors that were calculated. The lowest calculated mode is 213i cm⁻¹ at M. It has 100% of its kinetic energy on O, and moves the atoms mostly along c. O moves furthest. So the crystal would distort at 0 K, unless zero-point motion prevents it. Heat can make such a structure stable, which harmonic phonons can't show.", "Its d or f orbitals are ordered, and how its modes split depends on which of their states the search found.", "The remaining notes are on the crystal's structure and ground state.", "The magnetic order is undecided, since the lowest states are too close to rank with confidence.", "The gap depends on the order: in r²SCAN+U and on the same k-points, another state, with opposed spins and no net moment, has a gap that is 0.05 eV wider."]}, "run_times": {"this_property": ["Our DFT code, r²SCAN+U single point (10 atoms, 256 k-points, spin-polarised): 49 s on 4 vCPUs (AMD EPYC).", "Our DFT code, r²SCAN+U single point, 47 runs (spin-polarised): from 22 s (10 atoms, 256 k-points) to 1.7 min (20 atoms, 128 k-points) on 16 vCPUs (AMD EPYC), summing to 41 min.", "Our DFT code, PBEsol+U single point, 5 runs (10 atoms, spin-polarised): from 7 s (48 k-points, light settings) to 27 s (384 k-points) on 4 vCPUs (AMD EPYC), summing to 60 s.", "Our DFT code, PBEsol+U search for the lowest filling of the orbitals, 2 runs (10 atoms, 3×3×3 k-mesh, spin-polarised, light settings): 9 s to 3.4 min each on 4 vCPUs.", "Our DFT code, PBEsol+U relaxation (10 atoms, 126 k-points, spin-polarised, 8 steps): 31 s on 4 vCPUs (AMD EPYC).", "Our DFT code, PBEsol+U relaxation (10 atoms, 288 k-points, spin-polarised, 2 steps): 9 s on 16 vCPUs (AMD EPYC).", "Our DFT code, PBEsol+U single point with band energies (10 atoms, 288 k-points, bands at 173 k-points, spin-polarised): 17 s on 16 vCPUs (AMD EPYC).", "Our DFT code, PBEsol+U single point with band energies (10 atoms, 288 k-points, bands at 33 k-points, spin-polarised): 37 s on 4 vCPUs (AMD EPYC).", "Our DFT code, PBEsol+U DFPT permittivity and Born charges with their ground state (10 atoms, 288 k-points, 1,152-point k-mesh for the field's response in a reduced basis, 2,304-point k-mesh for the sum of the electric susceptibility, spin-polarised): 6.2 min on 16 vCPUs (AMD EPYC).", "phonopy, phonon spectrum and thermal properties from given force constants (10 atoms): 2 s on 4 vCPUs (Intel Xeon).", "phonopy, phonon density of states from given force constants (10 atoms): 2 s on 4 vCPUs (Intel Xeon).", "Together these used 13 vCPU-hours."]}}